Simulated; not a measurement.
{"material": "amorphous SiO₂/largely crystalline HfO₂ with an oxide layer of 50% Ge and 50% Rb, at 3.6×10¹⁴ cations/cm²", "family": "thinner and thicker dipole layers between amorphous silica and largely crystalline hafnia", "design": {"dopant": "Rb", "codopant": "Ge", "share": 50, "cations": 4}, "added_cations_1e14_per_cm2": {"Ge": 1.81, "Rb": 1.81}, "method": "Learned potentials made this structure. NEP89 quenched the two films, and PET-MAD relaxed them, and then, with every mass set to 25 u, melted the middle of the stack at 5000 K, held it at 3200 K for 4.5 ps, cooled it to 1400 K in 9 ps and then to 100 K, and relaxed it. r²SCAN at 500 eV (PAW, Γ point, dipole correction) then relaxed it for up to 12 steps, towards 0.12 eV/Å. Atoms tagged 0 stayed where the potentials put them, and those tagged 2 moved as one body. The undoped stacks' and crystalline oxides' values were calculated beforehand in the DFT code, with the same PAW files. A threshold shift is the vacuum step of a blank, which is the same stack with a layer of HfO₂, less this stack's. The blank's layer has as many cations as this one. What HSE06 adds to the blank is taken from a blank with eight. No cell was tested for whether bonds still join the silica to the hafnia.", "check_against_measurements": "At this dose the method failed its check. With La, Al and Y, mean shifts from the blank were 0.165 V off, where predicting no shift gives 0.166, though the three came out in the measured order. From the stack with no layer, which wasn't the check's zero, they were 0.05 V off. The measured values were interpolated or scaled from other doses, and the other elements and quantities are unchecked at this one. No measured shift was compared for Ge. No measured shift was compared for Rb.", "limits": "There is no silicon channel, gate metal or fixed charge, and the layer was put at the interface by hand. The potentials have no explicit long-range electrostatics. PET-MAD's energies favour large dipoles more than r²SCAN's do, so it probably exaggerates differences between layers. The slab's free faces can set its gap. The melt's height is fixed by an assumed volume for each oxide, which the added thickness mostly repeats.", "note": "This is one small glass. Its step scatters from glass to glass by 0.6 to 1.2 V, depending on the layer, so only the mean of many is a prediction. A state's shares are as the DFT code divides it among the atoms, and another division would give other shares.", "zero_of_the_shifts": "The blank only adds HfO₂ to HfO₂, which should shift nothing, yet its vacuum step lies 0.21 ± 0.05 V from that of the stack with no layer, for an unknown cause. So the zero of these shifts is unsure by about that much, and those from the blank were mostly more negative than the measured ones.", "threshold_shift_of_all_cells_V": {"mean": -0.811, "standard_error": 0.086, "cells": 125, "mean_from_the_stack_with_no_layer": -0.596}, "r2SCAN": {"vacuum_step_hafnia_less_silica_eV": -1.487, "slab_gap_eV": 3.878, "highest_filled_state_shares": {"O": 0.95, "Si": 0.04, "Hf": 0.01, "Rb": 0.0, "Ge": 0.0}, "lowest_empty_state_shares": {"O": 0.39, "Si": 0.0, "Hf": 0.61, "Rb": 0.0, "Ge": 0.0}, "threshold_shift_V": 0.099, "largest_force_left_eV_per_angstrom": 0.085, "dopants": {"Ge": {"effective_coordination_number": 3.96, "oxygen_bond_angstrom": 1.749, "share_of_its_oxygens_on_Si": 0.29, "share_of_its_oxygens_on_Hf": 0.57}, "Rb": {"effective_coordination_number": 4.76, "oxygen_bond_angstrom": 3.015, "share_of_its_oxygens_on_Si": 0.55, "share_of_its_oxygens_on_Hf": 0.64}}, "Si_O_Si_bridges": 46, "oxygens_on_one_Si": 5, "O_O_bonds": 0}, "structure_from_the_learned_potentials": {"cell_angstrom": [10.5, 10.5, 28.0], "elements": "O O Si O Si O O O O O Si Si O O O O O O O Si O O Si O O O O O Si O O O O Si O Si O Si O O Si O O O Si O O O Si O Si Si Si Si Si O O O O O O O O O Si Si Si Si O Si O Si O O O Hf O O O O O O O Hf Hf O O O O O Hf Hf O O O O O O Hf Hf O O Hf O Hf O O Hf Hf O Hf Hf O O Hf O Hf O O Hf O O O O O O Hf O Hf O O Hf O O O Hf O Hf Hf O O Hf Hf O Rb O Ge Rb O Ge O O O", "tags": "111011001000011111000100110010101011101010011011010000000011000001111111212212121112222111212211112111111221122112221222212122221122111211222112111111111", "positions_angstrom": [[2.177, 3.624, 11.81], [10.245, 4.696, 9.557], [2.461, 0.271, 9.447], [2.556, 7.418, 8.717], [2.868, 2.182, 11.651], [7.605, 1.466, 12.736], [2.048, 0.667, 7.89], [3.734, 3.728, 5.957], [1.46, 9.57, 9.869], [0.396, 8.59, 7.673], [4.088, 7.032, 8.367], [5.14, 9.681, 6.838], [4.251, 5.845, 7.28], [5.436, 0.025, 12.267], [3.918, 10.176, 9.966], [7.918, 4.006, 12.318], [0.122, 7.361, 9.846], [0.829, 5.775, 11.695], [7.866, 5.01, 7.568], [4.957, 4.532, 6.641], [5.914, 10.472, 8.04], [8.219, 0.017, 9.33], [1.022, 4.642, 8.53], [4.654, 8.32, 7.577], [6.523, 1.699, 10.551], [6.299, 9.012, 10.206], [7.579, 8.41, 7.868], [7.849, 2.363, 8.307], [8.7, 2.562, 12.261], [9.134, 9.117, 5.796], [2.194, 1.401, 12.932], [1.551, 3.405, 7.619], [7.074, 4.421, 9.896], [1.189, 8.236, 9.021], [4.241, 0.96, 15.423], [10.17, 6.004, 10.567], [4.502, 8.199, 11.783], [7.139, 3.821, 8.387], [3.503, 5.846, 11.758], [9.204, 5.132, 5.425], [2.213, 5.081, 11.191], [6.347, 9.361, 5.762], [3.873, 10.435, 6.165], [2.258, 4.978, 9.556], [5.01, 9.57, 11.028], [7.524, 7.031, 5.681], [6.181, 6.023, 11.849], [2.205, 1.598, 10.287], [2.306, 0.413, 6.307], [4.439, 2.254, 11.54], [7.704, 5.474, 6.019], [7.001, 9.549, 8.863], [0.225, 5.644, 5.812], [2.143, 3.384, 6.077], [7.676, 8.526, 6.243], [5.615, 3.677, 7.858], [6.231, 4.824, 5.613], [2.024, 1.841, 5.573], [4.908, 6.639, 9.677], [9.096, 2.166, 10.712], [0.423, 7.21, 5.356], [0.58, 5.734, 7.406], [1.295, 9.807, 5.641], [1.266, 4.502, 5.248], [0.193, 8.676, 6.081], [4.806, 6.67, 11.291], [7.436, 5.141, 11.285], [7.927, 1.558, 9.754], [8.681, 6.187, 11.132], [5.525, 1.955, 15.198], [5.536, 2.425, 13.66], [5.913, 1.653, 12.169], [9.165, 6.769, 20.918], [10.065, 2.735, 13.101], [7.415, 9.521, 22.691], [5.668, 8.232, 22.311], [3.807, 0.073, 19.107], [2.17, 4.249, 20.728], [3.973, 8.095, 18.719], [3.919, 1.839, 22.75], [8.945, 5.348, 17.097], [5.714, 0.39, 17.522], [5.736, 5.474, 17.053], [9.172, 2.99, 22.316], [0.417, 0.405, 21.217], [5.673, 4.24, 20.731], [0.421, 1.839, 22.745], [5.757, 7.984, 16.909], [0.397, 0.092, 19.029], [5.226, 2.881, 16.589], [9.166, 8.233, 22.31], [9.175, 9.212, 18.634], [3.912, 9.523, 22.686], [7.416, 7.081, 22.738], [4.027, 2.832, 18.849], [2.083, 7.577, 17.179], [3.942, 5.422, 19.009], [7.394, 8.101, 18.922], [7.417, 5.65, 21.211], [7.614, 1.288, 17.4], [7.583, 0.117, 19.123], [2.208, 10.366, 17.059], [5.648, 9.27, 18.64], [1.894, 2.404, 17.602], [2.148, 9.086, 18.627], [3.914, 7.083, 22.737], [3.917, 4.278, 22.683], [2.361, 4.03, 18.649], [0.459, 1.064, 17.103], [0.413, 9.524, 22.682], [3.916, 5.652, 21.211], [7.352, 6.727, 17.472], [7.352, 5.406, 19.092], [7.421, 1.837, 22.752], [3.918, 0.405, 21.223], [0.419, 4.28, 22.679], [4.014, 6.703, 17.146], [5.671, 9.491, 20.733], [2.168, 6.771, 20.913], [5.672, 2.987, 22.318], [2.17, 1.519, 20.929], [9.145, 10.467, 16.999], [5.667, 6.765, 20.921], [0.323, 8.011, 18.871], [2.165, 9.495, 20.728], [9.169, 4.244, 20.728], [2.17, 2.991, 22.314], [5.67, 1.516, 20.936], [3.805, 1.294, 17.396], [7.267, 2.915, 18.584], [9.168, 1.52, 20.932], [7.419, 0.402, 21.224], [0.442, 5.091, 18.852], [9.076, 7.832, 16.968], [3.529, 6.425, 15.091], [2.166, 8.235, 22.307], [2.584, 5.001, 16.937], [5.598, 4.042, 18.459], [0.416, 5.654, 21.206], [7.422, 4.277, 22.686], [9.161, 9.494, 20.731], [9.004, 4.088, 18.607], [0.208, 6.631, 17.251], [0.418, 7.084, 22.733], [7.716, 9.554, 14.11], [9.533, 2.468, 17.591], [2.17, 5.326, 15.2], [2.843, 9.363, 14.244], [7.035, 1.383, 15.51], [1.069, 2.367, 13.903], [1.998, 3.738, 14.508], [0.635, 6.126, 15.358], [0.598, 1.272, 15.152]]}, "structure_after_r2SCAN": {"cell_angstrom": [10.5, 10.5, 28.0], "elements": "O O Si O Si O O O O O Si Si O O O O O O O Si O O Si O O O O O Si O O O O Si O Si O Si O O Si O O O Si O O O Si O Si Si Si Si Si O O O O O O O O O Si Si Si Si O Si O Si O O O Hf O O O O O O O Hf Hf O O O O O Hf Hf O O O O O O Hf Hf O O Hf O Hf O O Hf Hf O Hf Hf O O Hf O Hf O O Hf O O O O O O Hf O Hf O O Hf O O O Hf O Hf Hf O O Hf Hf O Rb O Ge Rb O Ge O O O", "tags": "111011001000011111000100110010101011101010011011010000000011000001111111212212121112222111212211112111111221122112221222212122221122111211222112111111111", "positions_angstrom": [[2.12, 3.537, 11.937], [10.23, 4.685, 9.542], [2.441, 0.273, 9.439], [2.556, 7.418, 8.717], [2.773, 2.08, 11.684], [7.449, 1.491, 12.782], [2.048, 0.667, 7.89], [3.734, 3.728, 5.957], [1.431, 9.579, 9.866], [0.396, 8.59, 7.673], [4.088, 7.032, 8.367], [5.14, 9.681, 6.838], [4.251, 5.845, 7.28], [5.419, -0.121, 12.22], [3.883, 10.136, 9.949], [7.97, 4.013, 12.368], [0.147, 7.347, 9.872], [0.814, 5.719, 11.71], [7.866, 5.01, 7.568], [4.957, 4.532, 6.641], [5.914, 10.472, 8.04], [8.194, 0.014, 9.373], [1.022, 4.642, 8.53], [4.654, 8.32, 7.577], [6.442, 1.643, 10.568], [6.259, 8.938, 10.152], [7.579, 8.41, 7.868], [7.849, 2.363, 8.307], [8.609, 2.504, 12.308], [9.134, 9.117, 5.796], [2.028, 1.057, 12.742], [1.551, 3.405, 7.619], [7.098, 4.378, 9.915], [1.189, 8.236, 9.021], [4.029, 0.174, 15.354], [10.178, 5.979, 10.562], [4.441, 8.097, 11.716], [7.139, 3.821, 8.387], [3.502, 5.73, 11.767], [9.204, 5.132, 5.425], [2.186, 4.97, 11.24], [6.347, 9.361, 5.762], [3.873, 10.435, 6.165], [2.236, 4.91, 9.603], [4.963, 9.471, 10.977], [7.524, 7.031, 5.681], [6.17, 5.955, 11.846], [2.206, 1.633, 10.229], [2.306, 0.413, 6.307], [4.353, 2.179, 11.631], [7.704, 5.474, 6.019], [7.001, 9.549, 8.863], [0.225, 5.644, 5.812], [2.143, 3.384, 6.077], [7.676, 8.526, 6.243], [5.615, 3.677, 7.858], [6.231, 4.824, 5.613], [2.024, 1.841, 5.573], [4.898, 6.56, 9.658], [9.011, 2.135, 10.762], [0.423, 7.21, 5.356], [0.58, 5.734, 7.406], [1.295, 9.807, 5.641], [1.266, 4.502, 5.248], [0.193, 8.676, 6.081], [4.782, 6.564, 11.266], [7.456, 5.107, 11.297], [7.85, 1.557, 9.77], [8.684, 6.171, 11.124], [5.278, 1.224, 15.207], [5.308, 1.985, 13.804], [5.796, 1.51, 12.216], [8.939, 5.757, 20.888], [9.933, 2.407, 13.225], [7.19, 8.51, 22.662], [5.442, 7.221, 22.282], [3.58, -0.876, 19.059], [1.944, 3.237, 20.698], [3.75, 7.157, 18.74], [3.693, 0.827, 22.72], [8.755, 4.392, 17.084], [5.491, -0.548, 17.465], [5.507, 4.548, 17.076], [8.946, 1.979, 22.286], [0.191, -0.607, 21.188], [5.447, 3.229, 20.701], [0.195, 0.827, 22.715], [5.531, 7.048, 16.927], [0.184, -0.861, 18.95], [4.938, 2.026, 16.643], [8.94, 7.222, 22.28], [8.972, 8.252, 18.581], [3.687, 8.512, 22.656], [7.191, 6.07, 22.708], [3.775, 1.876, 18.847], [1.869, 6.725, 17.15], [3.706, 4.452, 18.99], [7.188, 7.136, 18.898], [7.191, 4.638, 21.182], [7.406, 0.333, 17.349], [7.362, -0.854, 19.067], [1.995, 9.468, 16.975], [5.441, 8.324, 18.596], [1.654, 1.485, 17.533], [1.926, 8.178, 18.58], [3.688, 6.072, 22.708], [3.691, 3.267, 22.654], [2.119, 3.077, 18.624], [0.253, 0.133, 16.992], [0.187, 8.513, 22.652], [3.69, 4.64, 21.182], [7.15, 5.774, 17.447], [7.143, 4.432, 19.065], [7.195, 0.825, 22.723], [3.692, -0.607, 21.194], [0.193, 3.268, 22.649], [3.803, 5.791, 17.186], [5.445, 8.48, 20.703], [1.942, 5.76, 20.884], [5.446, 1.976, 22.288], [1.944, 0.508, 20.9], [8.944, 9.525, 16.91], [5.441, 5.754, 20.892], [0.117, 7.051, 18.87], [1.939, 8.483, 20.698], [8.944, 3.232, 20.698], [1.944, 1.979, 22.284], [5.444, 0.504, 20.907], [3.588, 0.382, 17.362], [7.044, 1.954, 18.512], [8.942, 0.508, 20.902], [7.193, -0.609, 21.195], [0.204, 4.125, 18.883], [8.892, 6.873, 16.979], [3.357, 5.559, 15.131], [1.94, 7.224, 22.277], [2.197, 4.205, 16.991], [5.368, 3.092, 18.457], [0.19, 4.642, 21.176], [7.196, 3.266, 22.656], [8.935, 8.483, 20.702], [8.786, 3.121, 18.571], [0.029, 5.679, 17.262], [0.192, 6.072, 22.704], [8.093, 9.416, 13.686], [9.328, 1.502, 17.561], [1.949, 4.547, 15.212], [2.709, 8.574, 14.145], [6.781, 0.6, 15.487], [0.882, 1.716, 13.91], [1.903, 2.907, 14.663], [0.4, 5.316, 15.303], [0.37, 0.453, 14.993]]}, "run_times": ["melt and quench of 2 cells with the learned potential PET-MAD, 64 runs (153 atoms): 1,929 to 5,661 s each on 4 vCPUs (AMD EPYC, Intel Xeon).", "r²SCAN relaxation, 128 runs (153 atoms): 96 to 841 s each on 16 vCPUs (AMD EPYC, Intel Xeon).", "HSE06 single point, 4 runs (153 atoms): 446 to 728 s each on 16 vCPUs (AMD EPYC, Intel Xeon)."]}